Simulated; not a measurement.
{"material": "amorphous Ta₂O₅", "defect": "Si in place of Ta", "method": "These results are calculated by density functional theory, in the hybrid HSE06 unless a key names another functional. The film is modelled by 6 periodic cells, with no surface, which were chosen from 8 for a low energy and a wide gap. First the learned potential PET-MAD-S 1.6 quenched them from the melt at about 70 K/ps, with springs to keep hot anions from pairing. r²SCAN then aged each by keeping whichever of over 100 local disturbances lowered it, and r²SCAN+rVV10 relaxed it to zero stress. Plain r²SCAN then relaxed its atoms once more. Each site is a random Ta atom of a cell. The film only relaxes about the defect, and isn't melted or annealed with it, so an impurity that was there during growth may be bonded otherwise. Our plane-wave PAW DFT code relaxed each charge at fixed volume and spin, first in r²SCAN (500 eV) from distorted starts and from the neighbouring charges' structures, and then in HSE06 (450 eV) from the best of those, at Γ. Spin–orbit coupling and zero-point motion are left out. Charged cells have Kumagai and Oba's correction, and vertical levels that of Gake et al., both in our own code, with the film's dielectric constants from perturbation theory in r²SCAN, at Γ in one to three of its cells. A carrier that is trapped away from the defect gets a point charge of its own, even in a neutral cell. With a distant carrier the correction is rough, and can be off by more than the error stated below.", "known_error": "In our tests, mostly on vacancies, H and main-group guests in oxides and nitrides, a site's thermodynamic level in HSE06 moved by 0.05 eV in VASP at the same structures (root mean square), by 0.2 in a cell four times as large, and by 0.2 with 60% more starts, which moved a mean of six sites by 0.1. Most hardly moved, and a few by 1 eV or more. Those starts moved HSE06's vertical levels by 0.4 eV, and formation energies in both HSE06 and r²SCAN by 0.2, apart from two sites in Si₃N₄. Where we compared them, HSE06's gaps of such cells lay from about 1.5 eV under measured ones (SiO₂ and AlN) to about 1 over (Nb₂O₅), so whether a level near an edge is in a real film's gap isn't settled.", "check_against_measurements": "In HSE06, eleven vertical levels in amorphous oxides were 0.9 eV from measured absorption, photoemission and detrapping energies (root mean square), which misses our bar of 0.6, though an absorption also has the attraction that these leave out. The error in a change was 1.2 eV, against 2.1 for predicting none. HSE06's thermodynamic levels in two silicate glasses failed against redox potentials in melts: under 80% of pairs were in order, and changes were worse than predicting none. A melt compensates each charge and these cells don't, and the errors follow the defect's charge, by about 1 eV for each unit.", "definitions": "A level is the Fermi level at which two relaxed charges are equal in energy, whatever barrier lies between them. A vertical level keeps the atoms of its first charge, and has no attraction between electron and hole. Each method's edges are its own highest filled and lowest empty levels of the same cell with nothing added. They can be tail states, and they and the film's own traps can lie on the miscoordinated atoms that a fast quench leaves. U is the level at which a charge gains an electron less that at which it loses one. It is given only at sites where every carrier is on or beside the defect, and the spin on the Si changes in both steps with no bond between anions made or broken, so its mean needn't be the difference of the mean levels. A carrier counts as spread if under about half of it lies in a sphere of 15 atoms' volume. So small a cell can't hold a shallow, hydrogen-like state. A state with no unpaired electron is spin-restricted. Each method has its own state of each charge, which is the lowest that it found, except that one with a spread carrier has to be 0.7 eV lower to count, and one with a carrier trapped elsewhere 0.5 eV. Charges that weren't tried can be lower, as the film itself can trap further carriers. A bond is any contact within 0.45 Å of the covalent radii's sum that no third atom bridges at over 80°. But two cations, or two anions, that have two N or O neighbours in common count as bonded only if they share a filled orbital near the gap. Formation energies have the Fermi level at the method's own valence edge, and exchange atoms with Si and bcc Ta. They leave out what the glass itself gained, where undoing the defect shows a gain. If the Si held all the change, its formal valence would be the charge plus 5. An atom's spin or share is that in its Voronoi cell. Where a state lists contacts between the film's cations, two that have an N or O neighbour in common appear only if they share a filled orbital near the gap. A real bond can be missing from that list.", "charges_tried": ["0", "−1", "−2", "−3"], "site": "2 of 6", "place_angstrom": [0.95, 6.64, -0.04], "bonds_of_the_Ta_that_was_there_in_r2scan": "O at 1.85, O at 1.86, O at 1.93, O at 2.04, O at 2.10, O at 2.24 Å", "the_host_cells_atoms_by_number_of_bonds_in_r2scan": {"O": {"2": 39, "3": 36}, "Ta": {"5": 3, "6": 19, "7": 7, "8": 1}}, "structure_before_relaxing_made_from_the_r2scan_host": {"lattice_angstrom": [[10.972, 0.326, 0.178], [0.326, 10.692, 0.306], [0.178, 0.302, 11.403]], "positions_angstrom": {"O1": [9.12, 1.11, 5.41], "O2": [6.64, 9.66, 9.04], "O3": [6.94, 6.23, 7.43], "O4": [2.41, 11.3, 6.2], "O5": [-0.69, 6.85, 5.86], "O6": [0.71, 10.57, 8.87], "O7": [4.7, 2.61, 10.35], "O8": [5.0, 7.22, 8.99], "O9": [5.05, 10.96, 4.93], "O10": [4.13, 5.21, 5.41], "O11": [1.78, 2.2, 9.85], "O12": [7.24, 2.14, 0.61], "O13": [6.12, 8.64, 3.87], "O14": [2.3, 6.56, 7.61], "O15": [3.1, 6.68, 10.69], "O16": [1.21, -0.17, 0.06], "O17": [9.2, 5.9, 4.28], "O18": [11.85, 8.94, 10.78], "O19": [10.72, 2.73, 11.84], "O20": [6.11, 3.66, 3.48], "O21": [3.36, 7.73, 4.37], "O22": [10.75, 1.38, 3.61], "O23": [0.74, 7.41, 3.54], "O24": [1.09, 4.45, 0.43], "O25": [10.9, 8.22, 8.24], "O26": [6.83, 5.93, 4.72], "O27": [7.34, 10.65, 6.46], "O28": [9.76, 2.86, 9.66], "O29": [2.49, 4.42, 9.53], "O30": [5.36, 8.13, 11.57], "O31": [5.08, 6.54, 2.51], "O32": [4.83, 9.87, 7.11], "O33": [9.37, 0.71, 1.64], "O34": [8.5, 4.32, 6.14], "O35": [7.92, 8.31, 6.05], "O36": [9.06, 9.84, 4.25], "O37": [0.17, 4.16, 8.31], "O38": [1.68, 2.04, 1.8], "O39": [10.62, 2.53, 6.91], "O40": [9.73, 5.13, 11.0], "O41": [7.64, 4.14, 8.94], "O42": [5.32, 7.67, 6.09], "O43": [-1.21, 10.54, 10.7], "O44": [2.3, 7.06, 1.43], "O45": [9.37, 5.84, 7.84], "O46": [1.03, 5.11, 5.94], "O47": [9.27, 8.24, 10.52], "O48": [0.05, 4.51, 2.79], "O49": [8.17, 2.11, 7.61], "O50": [3.13, 0.96, 8.37], "O51": [4.05, 9.06, 2.14], "O52": [7.53, 6.54, 10.31], "O53": [1.52, 9.93, 2.88], "O54": [2.13, 5.14, 3.78], "O55": [3.35, 3.11, 3.4], "O56": [2.87, 3.1, 7.06], "O57": [10.34, 6.9, 1.13], "O58": [4.72, 1.64, 1.7], "O59": [1.23, 2.74, 4.7], "O60": [5.44, 5.37, 10.97], "O61": [3.26, 9.29, 9.56], "O62": [6.61, 10.23, 1.36], "O63": [3.38, 4.55, 1.39], "O64": [5.05, 10.72, 10.9], "O65": [4.38, 2.5, 5.35], "O66": [4.72, 4.62, 8.47], "O67": [7.19, 1.25, 9.94], "O68": [7.52, 7.62, 1.45], "O69": [7.94, 5.13, 1.75], "O70": [11.21, 10.17, 6.13], "O71": [0.66, 6.06, 9.71], "O72": [6.82, 1.14, 3.43], "O73": [8.72, 3.01, 3.49], "O74": [9.09, 10.19, 8.16], "O75": [5.35, 1.66, 7.69], "Ta76": [2.46, 8.34, 2.86], "Ta77": [4.45, 6.31, 12.17], "Ta78": [7.82, 4.61, 3.48], "Ta79": [5.12, 9.08, 9.89], "Ta80": [0.24, 5.82, 4.24], "Ta81": [0.33, 6.09, 7.58], "Ta82": [2.77, 3.79, 5.21], "Ta83": [5.98, 8.61, 1.94], "Ta84": [8.39, 6.34, 6.15], "Ta85": [1.78, 3.88, 2.24], "Ta86": [0.42, 0.71, 1.55], "Ta87": [5.6, 1.16, 0.05], "Ta88": [11.29, 4.23, 10.46], "Ta89": [8.83, 1.56, -0.27], "Ta90": [9.37, 9.85, 6.15], "Ta91": [8.78, 6.74, 11.74], "Ta92": [8.68, 1.03, 3.46], "Ta93": [0.26, 1.14, 5.36], "Ta94": [10.26, 9.46, 9.58], "Ta95": [5.11, 2.06, 3.51], "Ta96": [3.45, 2.87, 8.94], "Ta97": [7.32, 11.47, 8.37], "Ta98": [3.45, 6.04, 8.92], "Ta99": [6.5, 5.53, 9.11], "Ta100": [6.09, 9.38, 5.7], "Ta101": [3.84, 0.93, 6.44], "Ta102": [4.97, 6.63, 4.59], "Ta103": [2.15, 10.82, 9.91], "Ta104": [9.28, 3.69, 7.79], "Si105": [0.95, 6.64, -0.04]}}, "gap_in_hse06_ev": 4.84, "gap_in_r2scan_ev": 3.73, "levels": [{"charges": "0/−1", "above_valence_edge_in_hse06_ev": 0.74, "below_conduction_edge_in_hse06_ev": 4.11, "above_valence_edge_in_r2scan_ev": 0.08, "notes_on_hse06": ["Here the spin changes on the atoms beside the Si, and hardly on the Si itself."]}, {"charges": "−1/−2", "above_valence_edge_in_hse06_ev": 4.37, "below_conduction_edge_in_hse06_ev": 0.47, "above_valence_edge_in_r2scan_ev": 3.57, "notes_on_hse06": ["Here a carrier lies mainly on the film's atoms beyond the defect's first neighbours at charge −2, in a trap that the film has anyway or that the defect made."]}, {"charges": "−2/−3", "above_valence_edge_in_hse06_ev": 4.35, "below_conduction_edge_in_hse06_ev": 0.49, "above_valence_edge_in_r2scan_ev": 3.6, "notes_on_hse06": ["Here a carrier lies mainly on the film's atoms beyond the defect's first neighbours at charge −2 and −3, in a trap that the film has anyway or that the defect made."]}, {"charges": "−1/−3", "above_valence_edge_in_hse06_ev": 4.36, "below_conduction_edge_in_hse06_ev": 0.48, "above_valence_edge_in_r2scan_ev": 3.58, "notes_on_hse06": ["Here a carrier lies mainly on the film's atoms beyond the defect's first neighbours at charge −3, in a trap that the film has anyway or that the defect made."]}], "vertical_levels": [{"from_charge": "0", "to_charge": "−1", "above_valence_edge_in_hse06_ev": 2.98, "below_conduction_edge_in_hse06_ev": 1.86}], "states_in_hse06": [{"charge": "0", "unpaired_electrons": 1, "carriers": "on or beside the defect", "lowest_of_the_charges_tried_at_fermi_levels": "below 0.74 eV", "formation_energy_in_r2scan_ev": 3.8, "bonds_of_the_added_Si": "O at 1.67, O at 1.67, O at 1.72, O at 1.74, O at 1.82 Å", "atoms_with_most_spin": [{"atom": "O18", "spin": 0.65, "from_the_added_atom_angstrom": 1.7, "bonds": "Si at 1.72, Ta at 2.15 Å"}, {"atom": "O57", "spin": 0.31, "from_the_added_atom_angstrom": 1.7, "bonds": "Si at 1.67, Ta at 2.02 Å"}], "other_minima": [{"uncorrected_energy_over_this_in_hse06_ev": -0.37, "unpaired_electrons": 1, "carriers": "some trapped elsewhere in the film"}, {"uncorrected_energy_over_this_in_hse06_ev": 0.08, "unpaired_electrons": 1}], "unpaired_electrons_tried_in_either_method": [1], "starts": {"HSE06": 4, "r²SCAN": 10}, "largest_force_ev_per_angstrom": 0.025, "relaxed_positions_of_atoms_that_moved_over_0.15_angstrom": {"O6": [0.72, 10.39, 9.03], "O14": [2.28, 6.52, 7.76], "O15": [2.73, 6.71, 10.74], "O18": [11.69, 8.57, 10.95], "O24": [1.08, 4.59, 0.36], "O44": [2.42, 7.02, 1.55], "O47": [9.12, 8.14, 10.46], "O52": [7.42, 6.32, 10.52], "O57": [10.51, 6.87, 0.88], "O60": [4.99, 5.59, 10.72], "O69": [8.03, 5.17, 1.88], "O71": [0.51, 5.91, 9.7], "Ta77": [4.24, 6.45, 12.23], "Si105": [0.86, 6.29, -0.28]}}, {"charge": "−1", "unpaired_electrons": 0, "lowest_of_the_charges_tried_at_fermi_levels": "above 0.74 eV and below 4.36 eV", "formation_energy_in_r2scan_ev": 3.88, "correction_included_in_hse06_ev": 0.26, "bonds_of_the_added_Si": "O at 1.61, O at 1.62, O at 1.65, O at 1.71 Å", "unpaired_electrons_tried_in_either_method": [0], "starts": {"HSE06": 2, "r²SCAN": 11}, "largest_force_ev_per_angstrom": 0.015, "relaxed_positions_of_atoms_that_moved_over_0.15_angstrom": {"O3": [7.0, 6.33, 7.56], "O14": [2.3, 6.55, 7.81], "O15": [2.65, 6.7, 10.8], "O18": [11.84, 8.89, 10.61], "O24": [1.12, 4.09, 0.42], "O44": [2.51, 7.18, 1.56], "O51": [4.16, 9.16, 2.29], "O52": [7.48, 6.37, 10.53], "O57": [10.65, 6.82, 0.82], "O60": [4.97, 5.61, 10.77], "O69": [8.07, 5.2, 1.85], "O71": [0.52, 6.0, 9.69], "Ta76": [2.57, 8.41, 2.94], "Ta77": [4.22, 6.46, 12.29], "Ta91": [8.93, 6.7, 11.75], "Ta98": [3.48, 6.04, 9.11], "Si105": [0.8, 6.72, -0.51]}}, {"charge": "−2", "unpaired_electrons": 1, "carriers": "some trapped elsewhere in the film", "formation_energy_in_r2scan_ev": 7.45, "correction_included_in_hse06_ev": 0.59, "bonds_of_the_added_Si": "O at 1.66, O at 1.66, O at 1.69, O at 1.77, O at 1.79 Å", "atoms_with_most_spin": [{"atom": "Ta77", "spin": 0.32, "from_the_added_atom_angstrom": 3.6, "bonds": "O at 1.83, O at 1.88, O at 2.07, O at 2.12, O at 2.13, O at 2.16 Å"}, {"atom": "Ta83", "spin": 0.3, "from_the_added_atom_angstrom": 5.7, "bonds": "O at 1.84, O at 1.91, O at 1.99, O at 2.10, O at 2.16, O at 2.19 Å"}], "other_minima": [{"uncorrected_energy_over_this_in_hse06_ev": 0.23, "unpaired_electrons": 1}], "unpaired_electrons_tried_in_either_method": [1], "starts": {"HSE06": 3, "r²SCAN": 12}, "largest_force_ev_per_angstrom": 0.027, "relaxed_positions_of_atoms_that_moved_over_0.15_angstrom": {"O8": [4.85, 7.16, 9.05], "O15": [2.95, 6.93, 10.93], "O18": [11.9, 9.11, 10.56], "O21": [3.42, 7.55, 4.16], "O23": [0.77, 7.45, 3.74], "O24": [1.17, 4.14, 0.45], "O29": [2.44, 4.32, 9.66], "O30": [5.71, 8.17, 11.32], "O31": [5.5, 6.37, 2.61], "O40": [9.86, 5.07, 10.93], "O44": [1.52, 7.68, 1.23], "O46": [0.92, 5.05, 6.05], "O47": [9.25, 8.2, 10.35], "O51": [4.01, 8.24, 1.77], "O52": [7.57, 6.38, 10.39], "O53": [1.91, 10.05, 2.91], "O54": [2.05, 5.14, 3.98], "O57": [10.62, 6.85, 0.62], "O60": [5.32, 5.45, 11.07], "O62": [6.45, 10.13, 1.35], "O63": [3.11, 5.28, 1.73], "O66": [4.57, 4.65, 8.66], "O68": [7.82, 7.64, 1.44], "O69": [8.13, 5.16, 1.73], "O71": [1.09, 6.33, 9.67], "Ta76": [2.31, 8.27, 2.77], "Ta77": [4.58, 6.63, 12.25], "Ta83": [6.16, 8.31, 1.86], "Ta87": [5.6, 1.0, 0.07], "Ta88": [11.43, 4.06, 10.55], "Ta91": [9.01, 6.67, 11.63], "Ta98": [3.2, 6.07, 9.15], "Si105": [1.06, 7.04, -0.26]}}, {"charge": "−3", "unpaired_electrons": 0, "carriers": "some trapped elsewhere in the film", "lowest_of_the_charges_tried_at_fermi_levels": "above 4.36 eV", "formation_energy_in_r2scan_ev": 11.05, "correction_included_in_hse06_ev": 1.05, "bonds_of_the_added_Si": "O at 1.66, O at 1.66, O at 1.69, O at 1.77, O at 1.80 Å", "shortest_new_or_shortened_unbridged_contacts_between_the_films_cations": ["Ta77–Ta83 at 2.67 Å"], "trapped_pairs": [{"what": "a pair of electrons", "mainly_on": [{"atom": "Ta83", "share": 0.29, "from_the_added_atom_angstrom": 5.6, "bonds": "O at 1.85, O at 1.99, O at 2.06, O at 2.11, O at 2.15, O at 2.15, Ta at 2.67 Å"}, {"atom": "Ta77", "share": 0.28, "from_the_added_atom_angstrom": 3.6, "bonds": "O at 1.85, O at 1.94, O at 2.11, O at 2.11, O at 2.16, O at 2.17, Ta at 2.67 Å"}]}], "other_minima": [{"uncorrected_energy_over_this_in_hse06_ev": 0.37, "unpaired_electrons": 2}], "unpaired_electrons_tried_in_either_method": [0, 2], "starts": {"HSE06": 2, "r²SCAN": 31}, "largest_force_ev_per_angstrom": 0.027, "relaxed_positions_of_atoms_that_moved_over_0.15_angstrom": {"O2": [6.67, 9.66, 8.87], "O8": [4.84, 7.16, 9.02], "O12": [7.26, 1.99, 0.63], "O15": [2.95, 6.94, 10.92], "O18": [11.9, 9.12, 10.56], "O21": [3.4, 7.56, 4.19], "O23": [0.75, 7.44, 3.74], "O24": [1.17, 4.14, 0.44], "O29": [2.44, 4.33, 9.65], "O30": [5.68, 8.22, 11.25], "O31": [5.49, 6.33, 2.68], "O40": [9.86, 5.05, 10.93], "O44": [1.51, 7.7, 1.23], "O46": [0.91, 5.05, 6.06], "O47": [9.27, 8.2, 10.33], "O51": [3.98, 8.25, 1.79], "O52": [7.6, 6.41, 10.35], "O53": [1.9, 10.05, 2.91], "O54": [2.06, 5.14, 4.0], "O57": [10.63, 6.84, 0.61], "O61": [3.22, 9.25, 9.41], "O62": [6.4, 10.1, 1.3], "O63": [3.11, 5.31, 1.74], "O64": [4.97, 10.69, 10.74], "O66": [4.57, 4.65, 8.66], "O68": [7.84, 7.6, 1.42], "O69": [8.12, 5.14, 1.71], "O71": [1.08, 6.33, 9.66], "Ta76": [2.31, 8.27, 2.76], "Ta77": [4.65, 6.67, 12.24], "Ta79": [5.12, 9.11, 9.7], "Ta83": [6.13, 8.2, 1.84], "Ta85": [1.87, 4.05, 2.25], "Ta87": [5.61, 0.95, 0.08], "Ta88": [11.44, 4.06, 10.55], "Ta91": [9.02, 6.67, 11.61], "Ta98": [3.19, 6.08, 9.15], "Ta99": [6.38, 5.55, 9.21], "Si105": [1.07, 7.04, -0.27]}}]}